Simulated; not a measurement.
{"formula": "Rb2TlAsF6", "space_group": "R3", "property": "refractive index and optical absorption", "method": {"name": "r²SCAN with spin–orbit coupling, by independent particles, with the shift that would give HSE06's gap without the coupling, and without excitons, local fields or phonons", "program": "dft", "known_error": "In our tests it missed 15 measured gaps of compounds of Tl, Pb or Bi by 0.4 eV on average, mostly too low, and eight refractive indices were 4% too high."}, "notes": ["Each transition is smeared by 0.1 eV, which limits how well an onset is placed.", "In our tests on five halides of Tl or Pb, HSE06's gap with the coupling was 0.4 to 1.0 eV narrower than the measured one.", "The remaining notes are on the crystal's structure and ground state.", "Without spin–orbit coupling, the gap in r²SCAN of a halide of Tl or Pb is typically about 10% too narrow.", "With spin–orbit coupling a gap in r²SCAN is usually too narrow, so it needn't be nearer the real one than the gap without."], "structure": {"cell": {"a": 6.772, "c": 14.969}, "sites": [["Rb", "3a", 0, 0, 0], ["Rb", "3a", 0, 0, 0.4942], ["Tl", "3a", 0, 0, 0.2506], ["As", "3a", 0, 0, 0.7452], ["F", "9b", 0.023, 0.4149, 0.0194], ["F", "9b", 0.0438, 0.8116, 0.8193]], "relaxed_in": "r²SCAN", "starting_structure": "a calculated one from the Open Quantum Materials Database"}, "values": {"refractive_index_at_long_wavelengths": 1.63, "electronic_permittivity": 2.66, "refractive_index_at_589_nm": 1.66, "refractive_index_at_589_nm_by_polarisation": {"across c": 1.67, "along c": 1.63}, "birefringence_at_long_wavelengths": 0.031, "birefringence_at_589_nm": 0.037, "abbe_number": 31, "onset_of_direct_absorption_at_1_per_μm_eV": 5.14, "onset_above_band_gap_eV": 0.08, "onset_of_direct_absorption_at_10_per_μm_eV": 5.45, "direct_absorption_at_589_nm_per_μm": 0, "efficiency_of_an_ideal_solar_cell_0.5_μm_thick_by_direct_absorption_percent": 0.0}, "ground_state": {"method": "r²SCAN", "program": "dft", "energy_above_hull_meV_per_atom": 59, "magnetic_order": "none"}, "notes_on_the_results": {"notes": ["Every transition is moved up by 0.75 eV, which without the coupling would make the least direct gap 5.60 eV, as in HSE06. The coupling narrows r²SCAN's least direct gap by 0.46 eV, to 4.40 eV, which the shift makes 5.14 eV. It narrows r²SCAN's band gap by 0.20 eV, and the same change turns the 5.26 eV in HSE06 into 5.06 eV.", "The polarisations' onsets lie close together: their spread, from where one reaches 1 per μm to where all do, is 0.04 eV.", "Up to 12 eV, the mean ε₂, smoothed by 0.1 eV, has peaks of 3.2 at 6.2 eV and 2.0 at 8.1 eV.", "Without the coupling, by the same functional and shift, absorption would reach 1 per μm at 5.60 eV, which is 0.34 eV above its band gap of 5.26 eV; the spread between polarisations would be 0.09 eV; the index at 589 nm would be 1.65; the Abbe number would be 33.0; a film's efficiency would be 0.0%."]}, "run_times": {"this_property": ["r²SCAN single point (10 atoms, 4×4×4 k-mesh): 11 s on 4 vCPUs (Intel Xeon).", "HSE06 single point with band energies (10 atoms, 3×3×3 k-mesh, bands at 2 k-points): 13 s on 16 vCPUs (Intel Xeon).", "r²SCAN+SOC single point with band energies (10 atoms, 4×4×4 k-mesh, with a search for the band edges over many further k-points): 6 s on 16 vCPUs (AMD EPYC).", "r²SCAN+SOC single point with independent-particle optics (10 atoms, 5×5×5 k-mesh, 15×15×15 k-mesh for the optics, 166 bands): 6.3 min on 16 vCPUs (Intel Xeon).", "r²SCAN single point with independent-particle optics (10 atoms, 5×5×5 k-mesh, 15×15×15 k-mesh for the optics, 83 bands): 36 s on 16 vCPUs (AMD EPYC).", "r²SCAN single point with independent-particle optics (10 atoms, 80 k-points, 83 bands, k·p interpolation between the k-points): 40 s on 4 vCPUs (Intel Xeon).", "Together these used 2.0 vCPU-hours."]}}